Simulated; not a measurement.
{"formula": "Ni5Pt2Sb", "space_group": "Fmmm", "property": "electric field gradients and quadrupole couplings", "method": {"name": "r²SCAN", "program": "our DFT code", "known_error": "These runs use our DFT code's usual PAW data, as the ground state did."}, "notes": ["The gradients are for atoms at rest. Vzz is the tensor's principal value of largest size. A coupling is the size of eQVzz/h, for the isotope's tabulated quadrupole moment Q (Stone, IAEA, INDC(NDS)-0833, 2021). A site's number counts its element's sites in the structure's order.", "Spin–orbit coupling is left out, which can move the gradients at and beside Pt and Sb. In our tests it moved some heavy elements' by next to nothing, and Bi's in Bi₂Se₃ by over half.", "We haven't compared a gradient at Pt with measurement, so the known error doesn't cover it.", "The gradients are those of the magnetic state, whose order, uneven filling of the orbitals or slight distortion can give a site a gradient or an asymmetry that the structure's symmetry forbids. Where it makes a site's atoms differ, the largest is given. An NQR line leaves out the hyperfine field of that order, which would split it.", "The remaining notes are on the crystal's structure and ground state.", "r²SCAN can give a metal moments that are too large, or that the real one lacks, and can choose the wrong order."], "caution": "Some of these results are doubtful; see the notes after them.", "values": {"sites": {"Ni1": {"Vzz_1e21_V_per_m2": 3.41, "asymmetry": 0.41, "isotope": "61Ni", "quadrupole_coupling_size_MHz": 13.4, "highest_NQR_line_MHz": 6.88}, "Ni2": {"Vzz_1e21_V_per_m2": 1.15, "asymmetry": 0.0, "isotope": "61Ni", "quadrupole_coupling_size_MHz": 4.5, "highest_NQR_line_MHz": 2.25}, "Pt": {"Vzz_1e21_V_per_m2": -9.38, "asymmetry": 0.2, "Vzz_axis": "along a (towards a neighbouring Pt)"}, "Sb": {"Vzz_1e21_V_per_m2": 6.38, "asymmetry": 0.26, "isotope": "121Sb", "quadrupole_coupling_size_MHz": 83.8, "highest_NQR_line_MHz": 24.8}}}, "structure": {"cell": {"a": 5.296, "b": 7.236, "c": 10.776}, "sites": [["Ni", "4a", 0, 0, 0], ["Ni", "16j", 0.25, 0.25, 0.1219], ["Pt", "8i", 0, 0, 0.2415], ["Sb", "4b", 0, 0, 0.5]], "relaxed_in": "r²SCAN", "starting_structure": "a calculated one from the Alexandria database"}, "ground_state": {"method": "r²SCAN", "program": "our DFT code", "energy_above_hull_meV_per_atom": 79, "magnetic_order": "ferromagnetic", "kind_of_order_is_decided_in_this_method": false}, "notes_on_the_results": {"notes": ["By Löwdin's projections in our DFT code, Pt's d orbitals hold 9.07 electrons, and dxy + dx²−y² − (dxz + dyz)/2 − dz² is +0.09, with z along the axis of Vzz. These counts move charge from anions to cations, so they compare only between sites with like neighbours, and to about 0.03 electron. A positive imbalance makes Vzz more positive, but uneven p orbitals, which aren't counted, often outweigh it.", "The gradient at Pt is what is left of large parts that cancel.", "The gradient at Ni1 and Ni2 is less sure than the known error says. In our repeats of gradients over 0.3 × 10²¹ V/m² that passed our other checks, our DFT code's and VASP's sizes differed by over a quarter at 17 of 48 sites of Ni, against 4% of the sites of most other elements.", "At Ni1, Ni2 and Sb, a coarser mesh of k-points may change the gradient by up to a quarter, or by 0.04 × 10²¹ V/m² where it is small.", "The remaining notes are on the crystal's structure and ground state.", "The magnetic order is undecided, since the lowest states are too close to rank with confidence."]}, "run_times": {"this_property": ["Our DFT code, r²SCAN single point with electric field gradients (8 atoms, 3,888 k-points, spin-polarised): 2.5 min on 16 vCPUs (Intel Xeon).", "Our DFT code, r²SCAN single point with electric field gradients on a coarser k-mesh as a check (8 atoms, 1,728 k-points, spin-polarised): 3.6 min on 16 vCPUs (Intel Xeon).", "Our DFT code, r²SCAN single point (8 atoms, 1,080 k-points, spin-polarised): 76 s on 16 vCPUs (AMD EPYC).", "Together these used 2.0 vCPU-hours."]}}